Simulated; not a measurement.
{"formula": "VCoAl", "space_group": "Cmcm", "property": "relaxed structure and formation energy", "method": {"name": "r²SCAN", "program": "dft", "known_error": "On magnetic metals in our tests, it missed measured formation enthalpies by 0.08 eV per atom and volumes by 2% on average. Its competing phases and elements may have used any of our builds. Put on one zero, their energies agreed within 0.13 meV per atom in nine of ten, but about one magnetic run in fifty ended in another state."}, "notes": ["A learned potential took the relaxation's first steps, and DFT finished it. No distortion of lower symmetry was looked for, except any that an order of spins or orbitals brings, so the crystal may be unstable against one.", "The hull is built from a list of measured and predicted phases of these elements, in the same method. Most of those were relaxed by a learned potential and then loosely by DFT, which in a few left the potential's cell as it was.", "In our tests the cohesive energies of 22 transition metals missed by 0.4 eV per atom on average, and a compound carries its elements' errors in proportion.", "The states at the Fermi level are averaged over about 0.1 eV.", "The formation energy is relative to bcc V, ferromagnetic fcc Co (lower in r²SCAN than its usual form) and fcc Al.", "r²SCAN puts the magnetic metals Cr, Fe and Co too low in energy beside many of their compounds, so one that has been made can seem unstable, most of all where that element is among its competing phases. In our tests, the formation energies of CoSb, Co₂P, Zr₂Co, HfCo₂, FeGe, FeSi and Cr₃Si lay about 0.1 to 0.2 eV per atom above measured ones, but those of Pt's alloys with Cr or Fe (CrPt₃, FePt, FePt₃ and Fe₃Pt) lay about as far below.", "r²SCAN can give a metal moments that are too large, or that the real one lacks, and can choose the wrong order."], "structure": {"cell": {"a": 2.911, "b": 12.526, "c": 3.974}, "sites": [["V", "4c", 0, 0.2428, 0.25], ["Co", "4c", 0, 0.583, 0.25], ["Al", "4c", 0, 0.9207, 0.25]], "relaxed_in": "r²SCAN", "before_relaxation": {"source": "a calculated one from the Alexandria database", "space_group": "Cmcm", "cell": {"a": 2.923, "b": 12.617, "c": 4.002}, "sites": [["V", "4c", 0, 0.2431, 0.25], ["Co", "4c", 0, 0.5834, 0.25], ["Al", "4c", 0, 0.9205, 0.25]]}}, "values": {"formation_energy_eV_per_atom": -0.37, "energy_above_hull_meV_per_atom": 48, "cohesive_energy_eV_per_atom": 4.7, "band_gap_eV": 0.0, "states_at_fermi_level_per_eV_per_atom": 0.43, "unenhanced_sommerfeld_coefficient_mJ_per_K2_per_mol_of_atoms": 1.02, "density_g_per_cm3": 6.27, "volume_Å3_per_atom": 12.07, "magnetic_order": "antiferromagnetic", "kind_of_order_is_decided_in_this_method": true, "net_moment_μB_per_formula_unit": 0.0, "dimensions_of_bonding": 3, "is_polar": false, "nearest_neighbours_Å": {"Co–Al": 2.46, "V–V": 2.47}, "neighbours": {"V": "6 V (4 at 2.47 and 2 at 2.91 Å), 4 Co (2 at 2.47 and 2 at 2.95 Å) and 4 Al (2 at 2.66 and 2 at 2.85 Å)", "Co": "6 Al (4 at 2.46 and 2 at 2.50 Å), 4 V (2 at 2.47 and 2 at 2.95 Å) and 4 Co (2 at 2.88 and 2 at 2.91 Å)", "Al": "6 Co (4 at 2.46 and 2 at 2.50 Å), 4 V (2 at 2.66 and 2 at 2.85 Å) and 4 Al (2 at 2.81 and 2 at 2.91 Å)"}, "lowest_mixture_of_other_formulas": [{"formula": "CoAl", "space_group": "Pm-3m", "share_of_atoms": 0.333, "formation_energy_eV_per_atom": -0.537, "structure_is_from": "the Materials Project"}, {"formula": "V3Al", "space_group": "Fm-3m", "share_of_atoms": 0.333, "formation_energy_eV_per_atom": -0.278, "structure_is_from": "our own calculations"}, {"formula": "Co2VAl", "space_group": "Fm-3m", "share_of_atoms": 0.333, "formation_energy_eV_per_atom": -0.439, "structure_is_from": "the Materials Project"}], "energy_above_that_mixture_meV_per_atom": 48}, "notes_on_the_results": {"notes": ["Learned potentials relaxed some other structures of this formula and put them higher, and DFT didn't calculate them. The nearest is in space group Amm2, and is estimated to lie about 320 meV per atom higher.", "The relaxed crystal is itself among the listed phases, one from Alexandria."]}, "run_times": {"relaxation_and_ground_state": ["The learned potential PET-OMat, first guess at the structure, which DFT may not use (6 atoms): 7 s on 4 vCPUs (Intel Xeon).", "r²SCAN single point, 7 runs (6 atoms): from 7 s (120 k-points, spin-polarised) to 45 s (1,280 k-points, spin-polarised) on 4 vCPUs (AMD EPYC), summing to 2.2 min.", "r²SCAN single point, 6 runs (12 atoms, 320 k-points, spin-polarised, light settings): 8 to 11 s each on 16 vCPUs (AMD EPYC), summing to 59 s.", "r²SCAN relaxation, 3 runs (6 atoms, 560 k-points, spin-polarised): from 13 s (6 steps) to 16 s (7 steps) on 16 vCPUs (AMD EPYC), summing to 42 s.", "r²SCAN single point (12 atoms, 378 k-points, spin-polarised, light settings): 70 s on 16 vCPUs (AMD EPYC).", "r²SCAN single point with band energies (6 atoms, 1,280 k-points, bands at 561 k-points, spin-polarised): 25 s on 16 vCPUs (AMD EPYC).", "Together these used 62 vCPU-minutes."]}}